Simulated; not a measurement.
{"formula": "TaRhIrCu", "space_group": "F-43m", "property": "Bader charges", "method": {"name": "r²SCAN, with Bader's analysis of the density", "program": "our DFT code", "known_error": "In our tests on over 100 crystals, our DFT code's and VASP's mean charges of an element differed by 0.01 e in the median, and by about 0.3 e at most, in perchlorates, where our DFT code's match a calculation with all the electrons."}, "notes": ["A Bader charge is not an oxidation state: in a salt it's usually smaller, and in an alloy it also counts how the atoms share the space.", "Our own script averages the atoms' charges, and gives any maximum of the density on a bond between two like atoms of a non-metal or metalloid to those atoms.", "Electrons between the atoms, as in an electride, count as an atom's unless the density has a maximum there.", "The values leave out spin–orbit coupling."], "values": {"mean_charges_e": {"Ta": 1.65, "Rh": -0.63, "Ir": -1.15, "Cu": 0.13}, "mean_basin_volumes_Å3": {"Ta": 11.9, "Rh": 15.9, "Ir": 18.8, "Cu": 10.7}}, "structure": {"cell": {"a": 6.122}, "sites": [["Ta", "4a", 0, 0, 0], ["Rh", "4c", 0.25, 0.25, 0.25], ["Ir", "4d", 0.75, 0.75, 0.75], ["Cu", "4b", 0.5, 0.5, 0.5]], "relaxed_in": "r²SCAN", "starting_structure": "a calculated one from the Alexandria database"}, "ground_state": {"method": "r²SCAN", "program": "our DFT code", "energy_above_hull_meV_per_atom": 26, "magnetic_order": "none"}, "run_times": {"this_property": ["Our DFT code, r²SCAN single point with Bader charges (4 atoms, 15×15×15 k-mesh): 16 s on 4 vCPUs (Intel Xeon)."]}}